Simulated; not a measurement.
{"formula": "Pb4Zr3TiO12", "space_group": "P1", "property": "point defect", "of": {"defect": "Gd on Pb's site", "site": ["Pb", "1a", 0, 0, 0]}, "method": {"name": "HSE06 supercell at one k-point, with the atoms held where r²SCAN left them after a search in PBEsol, and corrected for its size, with the 4f electrons of Gd held in the core, as many as Gd³⁺ has", "program": "VASP 6.6.1, with our DFT code for the band gap and the permittivities, and pydefect 0.10.1 for the correction", "known_error": "This sort of defect wasn't checked systematically, but donors' levels deeper than 0.1 eV were 0.3 eV from measured ones on average, and anion vacancies' 0.5 eV; any level at which the 4f shell of Gd gains or loses an electron is missing, and so is any charge that needs one."}, "notes": ["Only the nearest neighbours are listed, so longer bonds may be left out.", "In such a compound of Pb and Ti, HSE06's gap may be too wide as well as too narrow, and the levels' depths err with it.", "The remaining notes are on the crystal's structure and ground state.", "In a wide-gap oxide of Ti, V, Nb, Ta, Mo or W, the gap in r²SCAN is typically 0 to 15% below the measured edge of absorption, by our tests.", "With spin–orbit coupling a gap in r²SCAN is usually too narrow, so it needn't be nearer the real one than the gap without."], "caution": "Some of these results are doubtful; see the notes after them.", "values": {"host_band_gap_eV": 3.97, "stable_charges": [1, 0], "further_charges_may_be_stable": true, "transition_levels": [{"charges": "+1/0", "above_valence_band_eV": 3.19, "below_conduction_band_eV": 0.78}]}, "structure": {"cell": {"a": 5.81, "b": 5.876, "c": 10.075, "alpha": 73.4, "beta": 90.15, "gamma": 60.12}, "sites": [["Pb", "1a", 0, 0, 0], ["Pb", "1a", 0.2376, 0.5019, 0.7444], ["Pb", "1a", 0.4798, 0.0087, 0.476], ["Pb", "1a", 0.7277, 0.5178, 0.2364], ["Zr", "1a", 0.1369, 0.6946, 0.3721], ["Zr", "1a", 0.6442, 0.6903, 0.8777], ["Zr", "1a", 0.892, 0.1885, 0.6255], ["Ti", "1a", 0.3901, 0.1994, 0.1219], ["O", "1a", 0.0122, 0.8871, 0.5159], ["O", "1a", 0.0321, 0.3847, 0.0228], ["O", "1a", 0.0361, 0.3901, 0.4848], ["O", "1a", 0.2971, 0.8864, 0.7402], ["O", "1a", 0.3059, 0.9024, 0.2602], ["O", "1a", 0.3111, 0.3876, 0.2541], ["O", "1a", 0.5038, 0.9061, 0.0148], ["O", "1a", 0.5144, 0.39, 0.5116], ["O", "1a", 0.5263, 0.3901, -0.0004], ["O", "1a", 0.7748, 0.9036, 0.2382], ["O", "1a", 0.8227, 0.8853, 0.7706], ["O", "1a", 0.82, 0.3858, 0.7708]], "relaxed_in": "r²SCAN", "starting_structure": "a calculated one from the Materials Project"}, "ground_state": {"method": "r²SCAN", "program": "our DFT code", "energy_above_hull_meV_per_atom": 35, "magnetic_order": "none"}, "notes_on_the_results": {"notes": ["Charges from +1 to −1 were calculated, in a supercell of 60 atoms whose images lie 10.1 Å apart. There, at one mean-value k-point, away from Γ, VASP relaxed twelve defect structures with PBEsol, and then, with r²SCAN, the best at each charge that the defect held. A relaxation stops, often at its first step in the second functional, once it is predicted to gain under 4 meV more in the first or 8 meV in the second, and that gain is counted. One that runs out of steps may have up to 50 meV left. The size correction (after Kumagai and Oba) uses a static permittivity of 36 to 136 by axis. Of three sites it is on the one that is lowest at a charge of +1, by 0.03 and 0.11 eV in PBEsol. Its other charges were started only there, and on another site its levels may differ. Of the four sites that Pb has, only three were calculated.", "VASP then ran HSE06 on two of the defect's structures and on the perfect cell, with the atoms held. Those are the states that were stable in r²SCAN or might become so, and the hybrid hasn't tested any other charge. The valence-band top is the perfect cell's highest level, moved by r²SCAN's step from its k-point to the true top, and the gap of 4.0 eV is HSE06's by our DFT code. These values leave out spin–orbit coupling, which narrows the ground state's gap by 0.10 eV.", "As the Fermi level rises through the gap, the defect's charge goes from +1 to 0. (+1/0) lies 3.19 eV above the valence-band top and 0.78 eV below the conduction-band bottom. No negative state was found to be stable in the gap (but no starting structure put a second electron into the first one's distortion).", "Counting from the valence-band top, the study from r²SCAN's energies, in the same gap, has (+1/0) at 3.21 eV. That study's energy at a charge of 0 isn't plain r²SCAN's, whose self-interaction tends to spread a carrier. The trapped electron's energy is taken from its orbital, as calculated in the same structure without that carrier.", "At a charge of +1, it has 7 O at 2.32 to 2.74 Å, where Pb had 7 O at 2.43 to 2.91 Å. At a charge of 0, with one unpaired electron and 93% of the atoms' spin on one Ti, it has 7 O at 2.36 to 2.79 Å, where Pb had 7 O at 2.43 to 2.91 Å.", "With self-interaction taken out, the study in r²SCAN traps an electron 0.76 eV from the conduction-band bottom, at a charge of 0. Methods can differ by half an eV or more on such a carrier, even on one structure.", "The 4f electrons of Gd are held in the core, so any band edge, level or trapping that they would bring is left out. At a charge of −1 the extra electrons spread widely from each of the search's usual starting structures that settled in PBEsol, whose conduction band lies too low. So four distorted starting structures were relaxed again at a k-point where that band lies 0.13 eV higher. None gave a settled structure with those electrons localised in the gap. A DX centre isn't ruled out.", "Another form of this crystal is 4 meV per atom lower, so this one may be unstable to a distortion that this supercell can't hold."]}, "run_times": {"this_property": ["Our DFT code, r²SCAN single point (20 atoms, 32 k-points): 38 s on 4 vCPUs (Intel Xeon).", "Our DFT code, HSE06 single point with band energies (20 atoms, 24 k-points, bands at 3 k-points): 2.1 min on 16 vCPUs (AMD EPYC).", "Our DFT code, r²SCAN single point with band energies (20 atoms, 75 k-points, bands at 4 k-points): 14 s on 16 vCPUs (AMD EPYC).", "Our DFT code, r²SCAN DFPT Γ-point phonons, permittivity and Born charges with their ground state (20 atoms, 32 k-points, further k-points of its own for the field's response): 1.8 min on 16 vCPUs (AMD EPYC).", "Our DFT code, r²SCAN DFPT Γ-point phonons with their ground state (20 atoms, 140 k-points): 4.0 min on 16 vCPUs (AMD EPYC).", "pydefect, finite-size charge corrections, 20 runs: 1 to 4 s each on 4 vCPUs (AMD EPYC), summing to 42 s.", "Its runs, timed or not, include those on the perfect crystal, and the semilocal search for the defect's structures."]}}